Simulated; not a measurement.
{"formula": "Y2Zn7Al", "space_group": "P-4m2", "property": "relaxed structure and formation energy", "method": {"name": "r²SCAN", "program": "dft", "known_error": "On alloys and other crystals with few anions or none in our tests, it missed measured formation enthalpies by 0.05 eV per atom and volumes by 1.5% on average. Its competing phases and elements may have used one too. Put on one zero, their energies agreed within 0.13 meV per atom in nine of ten, but about one magnetic run in fifty ended in another state."}, "notes": ["A learned potential took the relaxation's first steps, and DFT finished it. No distortion of lower symmetry was looked for, except any that an order of spins or orbitals brings, so the crystal may be unstable against one.", "The hull is built from a list of measured and predicted phases of these elements, in the same method. Most of those were relaxed by a learned potential and then loosely by DFT, which in a few left the potential's cell as it was.", "In our tests the cohesive energies of 22 transition metals missed by 0.4 eV per atom on average, and a compound carries its elements' errors in proportion.", "The states at the Fermi level are averaged over about 0.1 eV.", "A label such as Zn1 counts that element's sites, in the structure's order.", "The formation energy is relative to hcp Y (ferromagnetic in r²SCAN, unlike the real metal; the moments lower it by about 40 meV per atom), hcp Zn and fcc Al.", "Our list of phases has no other structure of this formula, so none was compared."], "structure": {"cell": {"a": 4.09, "c": 10.631}, "sites": [["Y", "2g", 0, 0.5, 0.2482], ["Zn", "1a", 0, 0, 0], ["Zn", "1b", 0.5, 0.5, 0], ["Zn", "1c", 0.5, 0.5, 0.5], ["Zn", "2g", 0, 0.5, 0.6398], ["Zn", "2g", 0, 0.5, 0.8652], ["Al", "1d", 0, 0, 0.5]], "relaxed_in": "r²SCAN", "before_relaxation": {"source": "a calculated one from the Alexandria database", "space_group": "P-4m2", "cell": {"a": 4.123, "c": 10.781}, "sites": [["Y", "2g", 0, 0.5, 0.2501], ["Zn", "1a", 0, 0, 0], ["Zn", "1b", 0.5, 0.5, 0], ["Zn", "1c", 0.5, 0.5, 0.5], ["Zn", "2g", 0, 0.5, 0.639], ["Zn", "2g", 0, 0.5, 0.8635], ["Al", "1d", 0, 0, 0.5]]}}, "values": {"formation_energy_eV_per_atom": -0.39, "energy_above_hull_meV_per_atom": 5, "cohesive_energy_eV_per_atom": 2.6, "band_gap_eV": 0.0, "states_at_fermi_level_per_eV_per_atom": 0.43, "unenhanced_sommerfeld_coefficient_mJ_per_K2_per_mol_of_atoms": 1.0, "density_g_per_cm3": 6.19, "volume_Å3_per_atom": 17.78, "magnetic_order": "none", "dimensions_of_bonding": 3, "is_polar": false, "nearest_neighbours_Å": {"Zn–Zn": 2.4, "Zn–Al": 2.53, "Y–Zn": 3.13}, "neighbours": {"Y": "14 Zn (8 at 3.13, 4 at 3.34 and 2 at 3.37 Å) and 2 Al at 3.37 Å", "Zn1 and Zn2": "8 Zn (4 at 2.50 and 4 at 2.89 Å) and 4 Y at 3.34 Å [distorted cuboctahedron]", "Zn3": "4 Zn at 2.53 Å, 4 Al at 2.89 Å and 4 Y at 3.37 Å [distorted cuboctahedron]", "Zn4": "3 Zn (1 at 2.40 and 2 at 2.53 Å), 2 Al at 2.53 Å and 4 Y at 3.13 Å", "Zn5": "5 Zn (1 at 2.40 and 4 at 2.50 Å) and 4 Y at 3.13 Å", "Al": "8 Zn (4 at 2.53 and 4 at 2.89 Å) and 4 Y at 3.37 Å [distorted cuboctahedron]"}, "lowest_mixture_of_other_formulas": [{"formula": "Y3Zn11", "space_group": "Immm", "share_of_atoms": 0.525, "formation_energy_eV_per_atom": -0.381, "structure_is_from": "the Materials Project"}, {"formula": "YZn2Al2", "space_group": "I4/mmm", "share_of_atoms": 0.25, "formation_energy_eV_per_atom": -0.467, "structure_is_by_analogy": true}, {"formula": "YZn5", "space_group": "P6/mmm", "share_of_atoms": 0.225, "formation_energy_eV_per_atom": -0.345, "structure_is_from": "the Materials Project"}], "energy_above_that_mixture_meV_per_atom": 5}, "notes_on_the_results": {"notes": ["The relaxed crystal is itself among the listed phases, one from Alexandria.", "No lower state came from starting with parallel or opposed spins."]}, "run_times": {"relaxation_and_ground_state": ["The learned potential PET-MAD, first guess at the structure, which DFT may not use (10 atoms): 11 s on 4 vCPUs (AMD EPYC).", "r²SCAN single point, 8 runs (10 atoms): from 11 s (216 k-points, light settings) to 27 s (196 k-points, spin-polarised, light settings) on 4 vCPUs (AMD EPYC), summing to 2.4 min.", "r²SCAN single point, 4 runs (20 atoms, spin-polarised, light settings): from 15 s (98 k-points) to 22 s (108 k-points) on 16 vCPUs (AMD EPYC), summing to 70 s.", "r²SCAN relaxation, 2 runs (10 atoms): 10 s (256 k-points, 5 steps) and 21 s (486 k-points, 7 steps) on 16 vCPUs (AMD EPYC).", "r²SCAN single point with band energies (10 atoms, 256 k-points, bands at 126 k-points): 17 s on 16 vCPUs (AMD EPYC).", "Together these used 42 vCPU-minutes."]}}